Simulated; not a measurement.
{"material": "V(110) on BaO(001) (rock salt structure)", "family": "metal films on oxides and halides", "design": {"metal": "V(110)", "substrate": "BaO(001)"}, "interface": "V(110) on BaO(001) (rock salt structure)", "metal_structure": "bcc", "model": "A clean film on a clean face, at 0 K. It is strained to a common cell with at least six of its atoms to a layer, and never to a smaller one or a multiple of that, even where the two lattices match, so it usually meets the face at many different sites. The work of adhesion is the work to part them, or twice the metal's surface energy if that is less. The contact angle follows from it by the Young–Dupré equation.", "method": "r²SCAN+rVV10 with PAW at 450 eV, in the DFT code. The learned potential PET-MAD searched for the face's reconstruction and the film's placing, and DFT relaxed the lowest that it found, with the ceramic's lower half held and the film's outer layers rigid. There is no dipole correction. Each material's crystal and surface energy, and an insulator's band edges, were calculated once beforehand, and aren't among this design's timed runs.", "check_against_measurements": {"summary": "The work of adhesion was compared with published wetting, mostly read at second hand (Harding 1970, Ogino 1973, Li 1992, Gladkikh 2015, and others). Nearly all is of liquid drops, whose works were divided by 0.78, the median ratio of the liquids' measured tensions to the calculated surface energies. On 46 pairs, changes were 0.73 J/m² off, against 0.84 for predicting none, but changes of substrate alone were no better than predicting none, and Fe, Co and Ni on silica came out about 1 J/m² too low. So the least change is supported only for a change of metal. A single contact angle, fitted to all pairs, does better, at 0.60. Pairs that reacted in the laboratory were left out, though some are allowed here, such as Ti on MgO. The angle was not scored, and the height and the barrier are unchecked. Three pairs that were found later, on Y₂O₃ and BaTiO₃, were missed by 0.4 to 0.6 J/m², and leave those figures nearly as they are. Only 16 of the listed crystals were compared, so the rest are unchecked, as are films of Sb, Bi and compounds.", "properties": {"work of adhesion": {"bar": "missed, with an error in a change of 0.73 J/m² where at most 0.45 was allowed, and 73% of signs right where 80% were needed", "least_change_taken_as_resolved": "0.8 J/m²"}}, "failed": {"a work of adhesion's change between two substrates": "an error in a change of 0.68 J/m², against a bar of 0.45 and 0.60 for predicting no change"}}, "warnings": ["A barrier below about 1 eV may be no barrier at all, since r²SCAN's Fermi level stops near its own conduction edge, which lies up to 0.8 eV below HSE06's."], "caution": "Some of these results are doubtful; see the notes after them.", "work_of_adhesion_J_per_m2": 1.5, "work_to_part_J_per_m2": 1.5, "work_to_part_before_sides_relax_J_per_m2": 3.01, "work_to_part_by_PET_MAD_J_per_m2": 1.3, "given_back_as_sides_relax_J_per_m2": {"film": 0.78, "ceramic": 0.72}, "contact_angle_degrees": 119, "metal_surface_energy_J_per_m2": 2.92, "ceramic_surface_energy_mean_of_both_faces_J_per_m2": 0.56, "first_layer_above_highest_ceramic_atom_angstrom": 2.16, "first_layer_to_nearest_ceramic_atom": {"V–Ba": {"least_angstrom": 2.8, "mean_angstrom": 3.15, "film_atoms": 19, "film_atoms_near_the_least": 8, "near_means_within_angstrom": 0.35}, "V–O": {"least_angstrom": 1.86, "mean_angstrom": 2.78, "film_atoms": 19, "film_atoms_near_the_least": 8, "near_means_within_angstrom": 0.35}}, "in_the_top_angstrom_of_a_cell_of_the_bare_face": "1 Ba and 1 O", "area_angstrom2": 121.8, "film_principal_strains": [0.0215, 0.0021], "angle_as_laid_between_film_shortest_in_plane_bond_and_face_shortest_repeat_degrees": 18.4, "k_mesh": [3, 2, 1], "electron_barrier_with_HSE06_edges_eV": -0.3, "ceramic_HSE06_gap_on_its_mesh_eV": 3.27, "barrier_range_over_the_middle_atoms_eV": 0.13, "barrier_definition": "The bulk's HSE06 conduction edge, lined up on the electrostatic potential at the slab's middle atoms, less the slab's r²SCAN+rVV10 Fermi level. The range is the span of those atoms' line-ups. That span is between single sites of a thin, relaxed slab, and isn't the mean's error. In 173 test designs the innermost atoms alone moved the mean by at most about 0.25 eV.", "bulk_HSE06_and_r2SCAN_edges_seconds_on_16_CPUs": 16, "structure_relaxed_by_PET_MAD": {"cell_angstrom": [[7.803, 0.0, 0.0], [0.0, 15.607, 0.0], [0.0, 0.0, 25.786]], "elements": ["Ba", "Ba", "Ba", "Ba", "Ba", "Ba", "Ba", "Ba", "O", "O", "O", "O", "O", "O", "O", "O", "Ba", "Ba", "Ba", "Ba", "Ba", "Ba", "Ba", "Ba", "O", "O", "O", "O", "O", "O", "O", "O", "Ba", "Ba", "Ba", "Ba", "Ba", "Ba", "Ba", "Ba", "O", "O", "O", "O", "O", "O", "O", "O", "V", "V", "V", "V", "V", "V", "V", "V", "V", "V", "V", "V", "V", "V", "V", "V", "V", "V", "V", "V", "V", "V", "V", "V", "V", "V", "V", "V", "V", "V", "V", "V", "V", "V", "V", "V", "V", "V", "V", "V", "V", "V", "V", "V", "V", "V", "V", "V", "V", "V", "V", "V", "V", "V", "V", "V", "V", "V", "V", "V", "V", "V", "V", "V", "V", "V", "V", "V", "V", "V", "V", "V", "V", "V", "V", "V"], "positions_angstrom": [[1.949, 1.947, 5.5], [1.949, 5.848, 5.5], [1.949, 9.75, 5.5], [1.949, 13.652, 5.5], [5.851, 1.947, 5.5], [5.851, 5.848, 5.5], [5.851, 9.75, 5.5], [5.851, 13.652, 5.5], [7.777, 3.886, 5.596], [7.777, 7.787, 5.596], [7.777, 11.689, 5.596], [7.777, 15.59, 5.596], [3.875, 3.886, 5.596], [3.875, 7.787, 5.596], [3.875, 11.689, 5.596], [3.875, 15.59, 5.596], [0.0, 0.0, 8.231], [0.0, 3.902, 8.231], [0.0, 7.803, 8.231], [0.0, 11.705, 8.231], [3.902, 0.0, 8.231], [3.902, 3.902, 8.231], [3.902, 7.803, 8.231], [3.902, 11.705, 8.231], [1.951, 1.951, 8.231], [1.951, 5.852, 8.231], [1.951, 9.754, 8.231], [1.951, 13.656, 8.231], [5.852, 1.951, 8.231], [5.852, 5.852, 8.231], [5.852, 9.754, 8.231], [5.852, 13.656, 8.231], [2.715, 1.893, 11.203], [2.271, 5.945, 11.201], [1.347, 9.948, 11.145], [1.179, 13.639, 11.484], [6.422, 2.11, 11.121], [6.469, 5.512, 11.227], [5.485, 9.412, 11.256], [5.074, 13.398, 11.191], [0.778, 3.767, 11.647], [-0.076, 7.714, 11.662], [-0.803, 11.711, 11.693], [0.554, 0.57, 11.786], [4.226, 4.152, 11.63], [3.157, 8.276, 11.795], [3.566, 11.306, 11.66], [4.886, 0.284, 11.762], [8.747, 9.976, 14.193], [9.396, 12.507, 14.275], [10.296, 15.022, 14.232], [8.28, 0.882, 13.598], [8.701, 3.588, 13.481], [9.841, 5.906, 14.216], [10.853, 8.395, 13.599], [11.38, 11.084, 13.494], [12.331, 13.311, 14.218], [12.818, 15.842, 13.584], [10.886, 2.017, 14.229], [12.019, 4.262, 13.49], [12.73, 6.794, 14.092], [13.526, 9.394, 14.21], [14.643, 11.729, 13.541], [7.254, 14.221, 14.232], [13.952, 2.561, 14.185], [6.867, 5.152, 14.154], [7.716, 7.657, 13.521], [7.198, 9.66, 16.044], [7.981, 12.096, 16.093], [8.797, 14.61, 16.106], [6.718, 0.637, 16.003], [7.57, 3.105, 16.024], [8.366, 5.564, 16.031], [9.239, 7.996, 15.982], [10.1, 10.463, 16.06], [10.865, 12.941, 16.116], [11.659, 15.461, 16.081], [9.556, 1.46, 16.065], [10.42, 3.937, 15.991], [11.297, 6.386, 16.021], [12.09, 8.836, 16.034], [12.941, 11.304, 15.996], [13.73, 13.779, 16.075], [12.475, 2.286, 16.053], [13.293, 4.712, 16.054], [14.157, 7.239, 16.041], [8.597, 10.082, 18.182], [9.419, 12.546, 18.182], [10.24, 15.01, 18.182], [8.187, 1.046, 18.182], [9.008, 3.51, 18.182], [9.83, 5.975, 18.182], [10.651, 8.439, 18.182], [11.472, 10.903, 18.182], [12.294, 13.367, 18.182], [13.115, 15.831, 18.182], [11.062, 1.868, 18.182], [11.883, 4.332, 18.182], [12.704, 6.796, 18.182], [13.526, 9.26, 18.182], [14.347, 11.724, 18.182], [7.365, 14.189, 18.182], [13.936, 2.689, 18.182], [6.955, 5.153, 18.182], [7.776, 7.618, 18.182], [7.16, 9.671, 20.286], [7.981, 12.135, 20.286], [8.803, 14.599, 20.286], [6.749, 0.636, 20.286], [7.571, 3.1, 20.286], [8.392, 5.564, 20.286], [9.214, 8.028, 20.286], [10.035, 10.492, 20.286], [10.856, 12.956, 20.286], [11.678, 15.421, 20.286], [9.624, 1.457, 20.286], [10.446, 3.921, 20.286], [11.267, 6.385, 20.286], [12.088, 8.85, 20.286], [12.91, 11.314, 20.286], [13.731, 13.778, 20.286], [12.499, 2.278, 20.286], [13.32, 4.743, 20.286], [14.142, 7.207, 20.286]]}, "structure_relaxed_by_DFT": {"cell_angstrom": [[7.803, 0.0, 0.0], [0.0, 15.607, 0.0], [0.0, 0.0, 25.786]], "elements": ["Ba", "Ba", "Ba", "Ba", "Ba", "Ba", "Ba", "Ba", "O", "O", "O", "O", "O", "O", "O", "O", "Ba", "Ba", "Ba", "Ba", "Ba", "Ba", "Ba", "Ba", "O", "O", "O", "O", "O", "O", "O", "O", "Ba", "Ba", "Ba", "Ba", "Ba", "Ba", "Ba", "Ba", "O", "O", "O", "O", "O", "O", "O", "O", "V", "V", "V", "V", "V", "V", "V", "V", "V", "V", "V", "V", "V", "V", "V", "V", "V", "V", "V", "V", "V", "V", "V", "V", "V", "V", "V", "V", "V", "V", "V", "V", "V", "V", "V", "V", "V", "V", "V", "V", "V", "V", "V", "V", "V", "V", "V", "V", "V", "V", "V", "V", "V", "V", "V", "V", "V", "V", "V", "V", "V", "V", "V", "V", "V", "V", "V", "V", "V", "V", "V", "V", "V", "V", "V", "V"], "positions_angstrom": [[1.949, 1.947, 5.5], [1.949, 5.848, 5.5], [1.949, 9.75, 5.5], [1.949, 13.652, 5.5], [5.851, 1.947, 5.5], [5.851, 5.848, 5.5], [5.851, 9.75, 5.5], [5.851, 13.652, 5.5], [7.777, 3.886, 5.596], [7.777, 7.787, 5.596], [7.777, 11.689, 5.596], [7.777, 15.59, 5.596], [3.875, 3.886, 5.596], [3.875, 7.787, 5.596], [3.875, 11.689, 5.596], [3.875, 15.59, 5.596], [0.0, 0.0, 8.231], [0.0, 3.902, 8.231], [0.0, 7.803, 8.231], [0.0, 11.705, 8.231], [3.902, 0.0, 8.231], [3.902, 3.902, 8.231], [3.902, 7.803, 8.231], [3.902, 11.705, 8.231], [1.951, 1.951, 8.231], [1.951, 5.852, 8.231], [1.951, 9.754, 8.231], [1.951, 13.656, 8.231], [5.852, 1.951, 8.231], [5.852, 5.852, 8.231], [5.852, 9.754, 8.231], [5.852, 13.656, 8.231], [2.483, 1.913, 10.921], [2.113, 5.916, 11.019], [1.497, 9.886, 10.915], [1.578, 13.594, 11.178], [6.148, 2.15, 10.926], [6.285, 5.601, 10.978], [5.665, 9.459, 11.003], [5.321, 13.409, 10.928], [0.55, 3.733, 11.247], [-0.017, 7.698, 11.339], [-0.523, 11.73, 11.288], [0.312, 0.403, 11.407], [4.11, 4.12, 11.275], [3.407, 8.137, 11.39], [3.695, 11.346, 11.297], [4.512, 0.197, 11.337], [8.894, 9.907, 13.845], [9.504, 12.483, 13.916], [10.19, 15.092, 13.945], [8.112, 0.848, 13.22], [8.517, 3.554, 13.109], [9.828, 5.793, 13.843], [10.983, 8.329, 13.233], [11.527, 11.068, 13.159], [12.412, 13.322, 13.868], [12.538, 15.824, 13.186], [10.702, 2.08, 13.853], [11.94, 4.232, 13.163], [12.715, 6.831, 13.774], [13.601, 9.45, 13.803], [14.864, 11.741, 13.165], [7.272, 14.221, 13.853], [13.815, 2.484, 13.809], [6.736, 5.17, 13.812], [7.739, 7.638, 13.225], [7.213, 9.658, 15.665], [7.985, 12.099, 15.691], [8.746, 14.607, 15.727], [6.635, 0.629, 15.57], [7.48, 3.088, 15.637], [8.312, 5.555, 15.652], [9.228, 7.997, 15.582], [10.103, 10.465, 15.691], [10.873, 12.951, 15.725], [11.635, 15.459, 15.706], [9.487, 1.483, 15.705], [10.358, 3.935, 15.59], [11.245, 6.406, 15.655], [12.122, 8.87, 15.638], [12.979, 11.315, 15.559], [13.719, 13.771, 15.726], [12.398, 2.294, 15.68], [13.243, 4.725, 15.684], [14.14, 7.248, 15.676], [8.568, 10.083, 17.712], [9.389, 12.547, 17.712], [10.211, 15.011, 17.712], [8.157, 1.048, 17.712], [8.978, 3.512, 17.712], [9.8, 5.976, 17.712], [10.621, 8.44, 17.712], [11.443, 10.904, 17.712], [12.264, 13.369, 17.712], [13.086, 15.833, 17.712], [11.032, 1.869, 17.712], [11.853, 4.333, 17.712], [12.675, 6.797, 17.712], [13.496, 9.262, 17.712], [14.318, 11.726, 17.712], [7.336, 14.19, 17.712], [13.907, 2.69, 17.712], [6.925, 5.155, 17.712], [7.746, 7.619, 17.712], [7.13, 9.672, 19.816], [7.952, 12.136, 19.816], [8.773, 14.601, 19.816], [6.72, 0.637, 19.816], [7.541, 3.101, 19.816], [8.362, 5.565, 19.816], [9.184, 8.029, 19.816], [10.005, 10.494, 19.816], [10.827, 12.958, 19.816], [11.648, 15.422, 19.816], [9.595, 1.458, 19.816], [10.416, 3.922, 19.816], [11.237, 6.387, 19.816], [12.059, 8.851, 19.816], [12.88, 11.315, 19.816], [13.702, 13.779, 19.816], [12.47, 2.28, 19.816], [13.291, 4.744, 19.816], [14.112, 7.208, 19.816]]}, "notes_on_the_results": {"known_limit": "The size of a negative barrier is unsure. Such a value says only that this method finds no barrier, with r²SCAN+rVV10's Fermi level above even HSE06's bulk conduction edge. Electrons can then enter the ceramic and bend its bands over 1 to 3 nm, so the value depends on the depth at which it's read, which here is the middle of a thin slab. On TiO₂ and titanates, and less so on NaTaO₃ and WO₃, a negative value may come more from the line-up than from bending, as it depends on which atoms place the edge. Which atoms place the edge correctly wasn't established.", "warnings": ["The ceramic's top, from which the height is taken, is at its highest O, and 0.45 Å above the bare face's. Of the atoms in its outer 1 Å, 8 of 8 O have risen by 0.39 to 0.55 Å and 1 of 8 Ba has risen by 0.22 Å. The rest have kept their heights within 0.1 Å.", "The ceramic itself would cleave for less than the work of adhesion, at 1.12 J/m²."]}, "run_times": ["search of a film's placings with PET-MAD (124 atoms): 93 s on 16 vCPUs (Intel Xeon).", "r²SCAN+rVV10 relaxation of a slab, 5 runs (48 to 124 atoms): 21 to 727 s each on 16 vCPUs (AMD EPYC).", "r²SCAN+rVV10 levels of a slab (124 atoms): 82 s on 16 vCPUs (AMD EPYC)."]}